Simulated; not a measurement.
{"formula": "WTe2", "space_group": "Pnma", "property": "relaxed structure and ground state", "method": {"name": "PBE", "program": "dft", "in_general": "The crystal is relaxed with density functional theory in a plane-wave PAW code, using PBE, a GGA functional, with spin. DFT starts from a learned potential's guess (PET-MAD or PET-OMat) where that lies near the starting structure, and from the starting structure too where the guess goes far. A few collinear magnetic orders are tried wherever a moment survives, and the relaxation keeps the starting symmetry unless such an order lowers it. All this is at 0 K, for perfectly ordered crystals, without zero-point energy, spin–orbit coupling, a Hubbard U or long-range dispersion forces."}, "structure": {"cell": {"a": 6.325, "b": 3.503, "c": 16.003}, "sites": [["W", "4c", 0.1779, 0.25, 0.0065], ["Te", "4c", 0.0724, 0.25, 0.408], ["Te", "4c", 0.4202, 0.25, 0.6309]], "relaxed_in": "PBE", "starting_structure": "a calculated one from the Materials Project", "before_relaxation": {"space_group": "Pmn2_1", "cell": {"a": 3.519, "b": 6.302, "c": 15.006}, "sites": [["W", "2a", 0, 0.044, 0], ["W", "2a", 0, 0.6004, 0.4856], ["Te", "2a", 0, 0.2042, 0.3955], ["Te", "2a", 0, 0.3027, 0.8545], ["Te", "2a", 0, 0.648, 0.0901], ["Te", "2a", 0, 0.8577, 0.6312]]}}, "values": {"volume_Å3_per_atom": 29.54, "density_g_per_cm3": 8.23, "formation_energy_eV_per_atom": -0.096, "band_gap_eV": 0.0, "magnetic_order": "none"}, "notes_on_the_results": {"notes": ["Relaxed WTe₂: space group Pnma, 12 atoms in the primitive cell, 29.54 Å³ per atom, 8.23 g/cm³", "The crystal began in space group Pmn2_1 with 12 atoms in the primitive cell, and ended within 0.03 Å of this higher symmetry.", "Neighbours: W has 6 Te at 2.72 to 2.85 Å and 4 W (2 at 2.86 and 2 at 3.50 Å) [WTe₆ octahedron, angles 76 to 117°]. Te1 has 3 W (2 at 2.84 and 1 at 2.85 Å). Te2 has 3 W (2 at 2.72 and 1 at 2.74 Å).", "The strongest bonds, judged by their lengths, form layers, and the shortest contact between those is Te–Te at 4.77 Å.", "Formation energy: −0.096 eV per atom, from bcc W (space group Im-3m) and trigonal Te (space group P3_121).", "Magnetism: no moments. No lower state came from starting with parallel spins.", "Band gap (PBE): none, as the valence and conduction bands overlap, by at least 0.18 eV. The density of states at the Fermi level, averaged over about 0.1 eV, is 0.17 per eV per atom."]}, "run_times": {"this_calculation": ["PBE single point, 4 runs (12 atoms): from 14 s (100 k-points, light settings) to 28 s (100 k-points, spin-polarised, light settings) on 4 vCPUs (AMD EPYC), summing to 81 s.", "PBE relaxation, 3 runs (12 atoms): from 28 s (108 k-points, 8 steps) to 43 s (120 k-points, 10 steps) on 16 vCPUs (AMD EPYC), summing to 1.7 min.", "PBE single point with band energies, 2 runs (12 atoms, 140 k-points): 28 s (bands at 150 k-points) and 76 s (bands at 421 k-points) on 16 vCPUs (Intel Xeon).", "PBE single point with band energies (12 atoms, 140 k-points, bands at 11 k-points): 31 s on 4 vCPUs (AMD EPYC).", "Together these used 62 vCPU-minutes."]}}